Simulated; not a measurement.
{"property": "migration barrier of a dopant or an impurity", "host": "SiGe", "host_structure": "ordered zinc-blende", "guest": "Sn", "defect": "interstitial Sn", "charge": 0, "unpaired_electrons": 0, "choice_of_charge": "A rough first look in r²SCAN tried the charges +4, +2 and 0, and set aside +4, for which it had no lowest form that held its carriers. This one was taken as the lowest of the rest over part of the gap. It needn't be the stable one at a given Fermi level.", "definition": "The highest point of the lowest path that was found on which the guest can travel without end in at least one direction, counted from the defect's lowest form (a form is a relaxed local minimum), at a fixed charge and spin. As for diffusion in equilibrium, the path needn't pass through that form, though a guest that starts there has to get out of it first. The guest may take a host atom's site while that atom stays beside it (within 3.3 Å for the lowest form, unless the path has a lower one, and about 4.7 Å on the way, or 0.3 Å more in the larger cell). It leaves out the energy to form the defect, and any trapping at others.", "method": "Plane-wave PAW DFT in our DFT code, on the host's r²SCAN lattice, with the supercell fixed and all atoms free. Forms were relaxed from many starts and joined by climbing-image elastic bands, in r²SCAN at 420 eV, in 64 sites with 2×2×2 k-points. The search then went on from its low forms and hops in 216 sites with one mean-value k-point. In all it took 228 relaxations and 177 bands in r²SCAN. r²SCAN's barrier is from single points on the deciding structures, at 520 eV with 2×2×2 k-points. HSE06's adds to each of those the change from r²SCAN to HSE06 in the 64-site cell, where both relaxed the forms and the bands. HSE06 had no search of its own. The barrier has no spin polarisation. Single points at 420 eV, with the searches' k-points, then tested the lowest form and the highest saddle against r²SCAN's triplet and, if that lay under 2.5 eV above, against a start with opposite spins. Warnings about magnetism can come from those. There is no zero-point, thermal, spin–orbit or added dispersion term.", "known_errors": "Against measured barriers of interstitials, r²SCAN missed 13 in covalent semiconductors, mostly silicon, by 0.11 eV on average (at worst 0.75 too low); 5 of H, Li and He in TiO₂, SnO₂ and In₂O₃ by 0.42 eV on average (at worst 1.15 too low); and 10 loosely measured ones, most in nitrides, by 0.43 eV on average (at worst 1.15 too low). HSE06 did about as well. None was of a halogen or in HfO₂, ZrO₂ or Al₂O₃, and a measured barrier can include trapping or be along a harder direction. The search can miss a lower form or path. A second one, with other random starts and twice the effort, moved 3 of 97 barriers by over 0.1 eV. VASP, on the same structures, came within 0.02 eV of 18 r²SCAN barriers of closed-shell defects in hosts with a gap, on average, and 0.11 at worst.", "migration_barrier_eV": {"r2SCAN": 1.19, "HSE06": 1.21}, "r2SCAN_barrier_is_for_travel": "in all three dimensions, to within about 0.05 eV", "directions": {"about": "These are r²SCAN's as relaxed, and those by extent count from form A. Directions and planes are in the conventional cell, and stand for their equivalents, which together may span more dimensions than one path does. All but the lowest had a lighter search, and so are upper bounds.", "r2SCAN_barriers_by_extent_of_travel_eV": {"in all three dimensions": 1.23}}, "path": {"about": "Structures and energies here are r²SCAN's as relaxed, before the final single points, and energies count from form A. A letter stands for all of a form's copies by symmetry, and a hop may be taken either way. Up to five of the lowest forms are listed, with those on the path. Other atoms than those named may lie well off their sites. A hop's end can differ from its form's energy, since with few k-points the copies do, and since nearly alike structures count as one form.", "forms": {"A": {"r2SCAN_energy_eV": 0.0, "is": "Sn on a site of Si, with a displaced Ge atom 2.9 Å from it, and a host atom on another element's site. Nearest to the guest are 3 Ge at 2.59 to 2.60 Å, 1 Si at 2.61 Å and 1 Ge at 2.94 Å."}, "B": {"r2SCAN_energy_eV": 0.15, "is": "Sn between the sites, with a displaced Ge atom 2.7 Å from it, and a host atom on another element's site. Nearest to the guest are 3 Ge at 2.55 to 2.74 Å, 1 Si at 2.69 Å and 3 Si at 2.90 to 2.97 Å."}, "C": {"r2SCAN_energy_eV": 0.26, "is": "Sn on a site of Si, with a displaced Ge atom 3.4 Å from it, and a host atom on another element's site. Nearest to the guest are 1 Si at 2.57 Å and 3 Ge at 2.58 to 2.60 Å."}, "D": {"r2SCAN_energy_eV": 0.28, "is": "Sn on a site of Ge, with a displaced Ge atom 2.7 Å from it. Nearest to the guest are 4 Si at 2.52 to 2.71 Å and 1 Ge at 2.74 Å."}, "E": {"r2SCAN_energy_eV": 0.31, "is": "Sn on a site of Si, with a displaced Si atom 3.0 Å from it. Nearest to the guest are 4 Ge at 2.58 to 2.62 Å and 1 Si at 2.95 Å."}, "F": {"r2SCAN_energy_eV": 0.33, "is": "Sn on a site of Ge, with a displaced Ge atom 2.6 Å from it. Nearest to the guest are 3 Si at 2.52 to 2.57 Å and 1 Ge at 2.57 Å."}, "G": {"r2SCAN_energy_eV": 0.35, "is": "Sn on a site of Si, with a displaced Si atom 2.9 Å from it. Nearest to the guest are 4 Ge at 2.58 to 2.63 Å and 1 Si at 2.91 Å."}, "H": {"r2SCAN_energy_eV": 0.4, "is": "Sn between the sites, with a displaced Si atom 2.6 Å from it. Nearest to the guest are 3 Ge at 2.55 to 2.73 Å, 1 Si at 2.64 Å and 3 Si at 2.91 to 2.96 Å."}, "I": {"r2SCAN_energy_eV": 0.46, "is": "Sn on a site of Si, with a displaced Ge atom 2.6 Å from it, and a host atom on another element's site. Nearest to the guest are 4 Ge at 2.56 to 2.78 Å and 1 Si at 2.70 Å."}, "J": {"r2SCAN_energy_eV": 0.47, "is": "Sn on a site of Si, with a displaced Si atom 2.6 Å from it. Nearest to the guest are 4 Ge at 2.56 to 2.73 Å and 1 Si at 2.62 Å."}, "K": {"r2SCAN_energy_eV": 0.64, "is": "Sn on a site of Si, with a displaced Si atom 2.7 Å from it. Nearest to the guest are 4 Ge at 2.57 to 2.75 Å and 1 Si at 2.66 Å."}, "L": {"r2SCAN_energy_eV": 0.71, "is": "Sn 0.4 Å from a site of Ge, with a displaced Ge atom 2.6 Å from it. Nearest to the guest are 2 Si at 2.49 to 2.54 Å, 1 Ge at 2.63 Å and 2 Si at 2.74 Å."}, "M": {"r2SCAN_energy_eV": 0.84, "is": "Sn on a site of Ge, with a displaced Ge atom 2.9 Å from it. Nearest to the guest are 4 Si at 2.53 to 2.66 Å and 1 Ge at 2.88 Å."}, "N": {"r2SCAN_energy_eV": 0.9, "is": "Sn between the sites, with a displaced Ge atom 2.7 Å from it. Nearest to the guest are 3 Si at 2.50 to 2.69 Å, 1 Ge at 2.66 Å and 3 Ge at 2.93 to 3.01 Å."}}, "hops": [{"hop": 1, "between": ["B", "A"], "largest_moves": "Sn by 1.5 Å, Ge by 1.5 Å and Si by 1.4 Å", "r2SCAN_energies_along_it_eV": [0.15, 0.83, 0.84, 0.61, 0.34, 0.25, 0.08]}, {"hop": 2, "between": ["A", "I"], "largest_moves": "Ge by 1.7 Å and Si by 1.4 Å", "r2SCAN_energies_along_it_eV": [0.08, 0.23, 0.48, 0.55, 0.8, 0.61, 0.46]}, {"hop": 3, "between": ["I", "K"], "largest_moves": "Si by 1.2 Å and Ge by 1.0 Å", "r2SCAN_energies_along_it_eV": [0.46, 0.63, 0.54, 0.5, 0.54]}, {"hop": 4, "between": ["K", "J"], "largest_moves": "Ge by 1.4 Å and Si by 1.2 Å", "r2SCAN_energies_along_it_eV": [0.64, 0.69, 0.76, 0.71, 0.69, 0.58, 0.47]}, {"hop": 5, "between": ["E", "J"], "largest_moves": "Si by 1.6 Å and Si by 1.5 Å", "r2SCAN_energies_along_it_eV": [0.31, 0.35, 0.45, 0.62, 0.81, 0.68, 0.48]}, {"hop": 6, "between": ["H", "E"], "largest_moves": "Si by 1.5 Å, Sn by 1.4 Å and Si by 1.4 Å", "r2SCAN_energies_along_it_eV": [0.47, 0.91, 0.74, 0.52, 0.52, 0.31, 0.24]}, {"hop": 7, "between": ["H", "N"], "largest_moves": "Sn by 1.7 Å, Si by 1.2 Å and Ge by 1.1 Å", "r2SCAN_energies_along_it_eV": [0.4, 0.52, 0.83, 1.08, 1.25, 1.02, 0.89], "is_the_highest": true}, {"hop": 8, "between": ["N", "L"], "largest_moves": "Sn by 1.3 Å", "r2SCAN_energies_along_it_eV": [0.9, 1.01, 1.18, 1.09, 0.9, 0.74, 0.69]}, {"hop": 9, "between": ["L", "M"], "largest_moves": "Ge by 1.6 Å", "r2SCAN_energies_along_it_eV": [0.7, 0.78, 0.75, 0.84, 0.88]}, {"hop": 10, "between": ["I", "C"], "largest_moves": "Ge by 1.2 Å", "r2SCAN_energies_along_it_eV": [0.46, 0.55, 0.5, 0.39, 0.31, 0.26]}, {"hop": 11, "between": ["C", "A"], "largest_moves": "Ge by 1.7 Å, Ge by 1.2 Å and Si by 1.2 Å", "r2SCAN_energies_along_it_eV": [0.26, 0.32, 0.48, 0.65, 0.29, 0.12, 0.08]}], "a_sequence_of_hops_that_repeats": [1, 2, 3, 4, 5, 6, 7, 8, 9, 9, 8, 7, 6, 5, 4, 3, 10, 11, 1], "at_the_highest_saddle": "Nearest to the guest are 2 Si at 2.44 to 2.60 Å, 1 Ge at 2.62 Å and 1 Ge at 2.99 Å."}, "r2SCAN_as_relaxed_by_sites_in_the_supercell_eV": {"64": 1.11, "216": 1.23, "64, for the larger cell's form and saddle": 1.26}, "structures": {"about": "The cells are the host's r²SCAN ones. The atoms are those within 4.5 Å of the guest, in Å from it, as r²SCAN relaxed them. The saddle needn't lie beside the lowest form.", "space_group": "F-43m (216)", "conventional_cell_ang": [[5.545, 0.0, 0.0], [0.0, 5.545, 0.0], [0.0, 0.0, 5.545]], "supercell_ang": [[0.0, 0.0, 16.635], [16.635, 0.0, 0.0], [0.0, 16.635, 0.0]], "lowest_form": ["Sn 0.00 0.00 0.00", "Ge 1.52 1.46 1.50", "Ge -1.46 -1.53 1.49", "Ge -1.47 1.50 -1.52", "Si 1.48 -1.61 -1.42", "Ge 1.92 0.87 -2.05", "Si -2.76 -0.02 2.79", "Si -2.78 2.80 -0.02", "Si 0.04 2.79 2.80", "Si -2.78 -0.01 -2.82", "Si -2.77 -2.83 -0.01", "Si 2.81 2.81 -0.01", "Si 0.04 -2.84 2.80", "Si 0.06 -2.82 -2.83", "Si 2.85 -0.01 2.82", "Si 2.86 -2.84 0.00", "Si -0.06 2.88 -2.88", "Si 3.69 -0.86 -2.08"], "highest_saddle": ["Sn 0.00 0.00 0.00", "Si -0.47 -1.32 -1.99", "Si -0.22 2.12 1.48", "Ge 2.10 1.43 0.64", "Ge -1.72 -2.43 -0.20", "Si 2.62 -0.85 1.32", "Si -2.88 -0.84 1.23", "Ge -1.62 0.60 2.74", "Ge -1.66 0.50 -3.01", "Ge 1.13 -2.23 2.63", "Ge -1.57 3.33 -0.11", "Si 2.69 2.02 -1.58", "Si -2.93 1.89 -1.49", "Si -0.21 -3.66 1.22", "Ge 1.28 -2.40 -3.08", "Si -0.21 -0.82 4.06", "Ge -4.33 0.52 -0.12"]}, "warnings_in_any_run_including_those_set_aside": {"cutoff_below_recommended": "The cutoff of 420 eV is below the recommended 500 eV.", "neb_end_point": "The first end point is at least 0.009 eV higher than another geometry on the same side of the energy maximum, so the barrier from this end point is underestimated.", "barrier_in_doubt": "The path is highest at an end point, so it has no barrier, to the accuracy of force_tolerance.", "lost_moment": "An atom or the cell lost its initial magnetic moment."}, "run_times": ["a first look at one charge, with several r²SCAN relaxations side by side, in our DFT code (65 atoms): 646 s on 16 vCPUs (AMD EPYC).", "a stretch of the search, which is many r²SCAN relaxations and elastic bands, in our DFT code, 16 runs (65 to 217 atoms): 438 to 7,302 s each on 16 vCPUs (AMD EPYC).", "r²SCAN single point, in our DFT code, 2 runs (65 atoms): 55 to 59 s each on 16 vCPUs (AMD EPYC).", "r²SCAN single point, at the higher cutoff and on the finer mesh, in our DFT code, 8 runs (217 atoms): 295 to 354 s each on 16 vCPUs (AMD EPYC).", "relaxations in r²SCAN and then in HSE06, in our DFT code, 2 runs (65 atoms): 191 to 238 s each on 16 vCPUs (AMD EPYC).", "elastic bands in r²SCAN and then in HSE06, with their ends' relaxations, in our DFT code, 6 runs (65 atoms): 766 to 1,319 s each on 16 vCPUs (AMD EPYC).", "HSE06 single point, in our DFT code (65 atoms): 169 s on 16 vCPUs (AMD EPYC).", "r²SCAN single points that test a closed shell against spin-polarised states, in our DFT code (217 atoms): 947 s on 16 vCPUs (AMD EPYC).", "r²SCAN and HSE06 single points that test a closed shell against spin-polarised states, in our DFT code, 2 runs (65 atoms): 849 to 960 s each on 16 vCPUs (AMD EPYC)."]}